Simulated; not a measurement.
{"formula": "Ba3Zn2Si2", "space_group": "C2/m", "property": "optical response and colour of a metal", "method": {"name": "r²SCAN", "program": "dft", "known_error": "In our tests on 21 metals, its reflectance near 633 nm missed the measured one by 4 percentage points in the median, but by 19 to 28 in copper, TiN and AuAl₂, and in an earlier test by 38 in VN."}, "notes": ["The spectrum is that of independent particles, without local fields or spin–orbit coupling. The free electrons' damping isn't calculated, but taken as 0.1 eV. The transitions between bands are smeared by 0.1 eV, and their lifetimes, which would smooth peaks and dips, are left out.", "A reflectance is a flat surface's at normal incidence, and the colour is that of its mirror reflection in daylight. They and ε are means over polarisations. The film is free-standing and has that mean ε, and the sunlight is AM1.5G. The sphere is far smaller than the wavelength, and a value for a range is a mean over photon energy. The dip is the lowest clear local minimum from 390 to 750 nm, and its place is only rough.", "The lowest plasmon is taken as the first energy at which ε₁ rises through zero with an ε₂ under 2, or under 5 if that zero is sharp. The strongest peak of energy loss can lie far higher. Over 8 eV ε₁ often grazes zero, so the plasmon can be many eV wide, and another zero could have counted. Its energy hasn't been tested against measurement."], "structure": {"cell": {"a": 12.228, "b": 4.92, "c": 7.719, "beta": 112.86}, "sites": [["Ba", "2a", 0, 0, 0], ["Ba", "4i", 0.1762, 0, 0.6161], ["Zn", "4i", 0.306, 0, 0.0814], ["Si", "4i", 0.4904, 0, 0.6525]], "relaxed_in": "r²SCAN", "starting_structure": "a calculated one from the Alexandria database"}, "values": {"unscreened_plasma_energy_of_free_electrons_eV": 2.1, "least_unscreened_plasma_energy_over_polarisations_eV": 1.53, "polarisation_of_plasmon_and_onset": "in the direction in which the crystal conducts best", "lowest_plasmon_eV": 10.12, "interband_onset_eV": null, "reflectance_percent": {"450 nm": 39, "550 nm": 44, "633 nm": 43, "650 nm": 43}, "permittivity_at_633_nm": {"ε1": 3.8, "ε2": 13}, "dip_in_reflectance": {"wavelength_nm": 420, "reflectance_percent": 38}, "interband_ε2": {"0.5 eV": 36, "0.75 eV": 21, "1 eV": 14, "1.25 eV": 12, "1.5 eV": 13, "2 eV": 13, "3 eV": 9.9, "5 eV": 6.4}, "colour_CIELAB": {"L*": 72, "a*": -2, "b*": 4, "C*": 4}, "sunlight_absorbed_by_an_opaque_piece_percent": 56, "daylight_through_a_10_nm_film_percent": 36, "width_of_hyperbolic_range_eV": 0.0, "absorption_of_a_small_sphere_in_water_um2_per_um3": {"400 to 700 nm": 18, "700 to 1350 nm": 7.1}, "mean_interband_ε2_from_800_to_2500_nm": 17}, "ground_state": {"method": "r²SCAN", "program": "dft", "energy_above_hull_meV_per_atom": 76, "magnetic_order": "none"}, "notes_on_the_results": {"notes": ["The free electrons' plasma energy is 2.10 eV (2.6 at 45° from c, 2.0 along b and 1.5 at 23° from a). The plasmon is given for light polarised in the direction in which the crystal conducts best. That polarisation's ε₁ first rises through zero at 1.19 eV, but with an ε₂ of 16 that is too damped to count as a plasmon. The lowest zero that is sharp, or has little loss, is the plasmon at 10.12 eV.", "For light polarised in the direction in which the crystal conducts best, the ε₂ of the transitions between bands is already over 1 at 0.3 eV, the lowest energy that is looked at, so no onset is given. A clear window, in which it stays under 1 just above the plasmon, is looked for only where the plasmon lies under 5 eV.", "At 633 nm, by axis, ε is 1.4 + 11i along b, 2.1 + 18i at 54° from c and 8.1 + 9.9i at 31° from a. Depending on the polarisation, the reflectance runs from 36 to 50%, a contrast of 14 points.", "The absorption of a small sphere of it in water has no strong, clear peak between 0.5 and 5 eV, but rises to 79 μm² per μm³ by 5 eV. The sphere's plasmon needs ε₁ near −3.5 and a small ε₂.", "From 0.3 eV, the lowest energy that is looked at, to 1.19 eV, ε₁ is negative for one polarisation and positive for another, and that is the widest of several such stretches. But to count as hyperbolic it has to be larger in size than ε₂ in both, and no such range is 0.05 eV wide. Within that stretch it comes nearest at 0.68 eV, where ε is −17 + 36i at 36° from c and 7.3 + 18i at 13° from a."]}, "run_times": {"this_property": ["r²SCAN single point with independent-particle optics (7 atoms, 288 k-points, 105 bands, k·p interpolation between the k-points): 92 s on 4 vCPUs (AMD EPYC)."]}}